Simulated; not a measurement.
{"formula": "Pd3Pt12Ga", "space_group": "P4/mmm", "property": "Bader charges", "method": {"name": "r²SCAN, with Bader's analysis of the density", "program": "our DFT code", "known_error": "In our tests on over 100 crystals, our DFT code's and VASP's mean charges of an element differed by 0.01 e in the median, and by about 0.3 e at most, in perchlorates, where our DFT code's match a calculation with all the electrons."}, "notes": ["Sites are numbered by element in the order of the structure's list, and are given only where an element's atoms differ by 0.05 e or more.", "A Bader charge is not an oxidation state: in a salt it's usually smaller, and in an alloy it also counts how the atoms share the space.", "Our own script averages the atoms' charges, and gives any maximum of the density on a bond between two like atoms of a non-metal or metalloid to those atoms.", "Electrons between the atoms, as in an electride, count as an atom's unless the density has a maximum there.", "The values leave out spin–orbit coupling."], "caution": "The crystal's structure or ground state is in some doubt; see the notes after the results.", "structure": {"cell": {"a": 3.926, "c": 15.678}, "sites": [["Pd", "1a", 0, 0, 0], ["Pd", "2g", 0, 0, 0.2508], ["Pt", "1c", 0.5, 0.5, 0], ["Pt", "1d", 0.5, 0.5, 0.5], ["Pt", "2h", 0.5, 0.5, 0.2519], ["Pt", "4i", 0, 0.5, 0.1251], ["Pt", "4i", 0, 0.5, 0.3784], ["Ga", "1b", 0, 0, 0.5]], "relaxed_in": "r²SCAN", "starting_structure": "a calculated one from the Alexandria database"}, "values": {"mean_charges_e": {"Pd": 0.18, "Pt": -0.13, "Ga": 1.05}, "charges_of_unlike_sites_e": {"Pt1": -0.06, "Pt2": -0.27, "Pt3": -0.09, "Pt4": -0.07, "Pt5": -0.21}, "mean_basin_volumes_Å3": {"Pd": 13.5, "Pt": 15.9, "Ga": 10.0}}, "ground_state": {"method": "r²SCAN", "program": "our DFT code", "energy_above_hull_meV_per_atom": 8, "magnetic_order": "antiferromagnetic", "kind_of_order_is_decided_in_this_method": false}, "notes_on_the_results": {"notes": ["The remaining notes are on the crystal's structure and ground state.", "The magnetic order is undecided, since the lowest states are too close to rank with confidence. DFT often gives a metal weak moments that the real one lacks, so this one's may not be real.", "The moments vanish in a run with spin–orbit coupling, so the magnetic order that is given may exist only without it."]}, "run_times": {"this_property": ["Our DFT code, r²SCAN single point with Bader charges (32 atoms, 576 k-points, spin-polarised): 3.9 min on 16 vCPUs (Intel Xeon)."]}}